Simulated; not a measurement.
{"step": "TiI4* → TiI3* + I*", "face": "TiN(100)", "about": "Part of a network of reactions for the thermal atomic layer deposition of TiN on itself. The slab was cut from the crystal at rev-vdW-DF2's lattice (a = 4.230 Å), and is 6.4 Å thick, with its lowest 50% of atoms held and N and Ti outermost. In rev-vdW-DF2 it had the lowest surface energy of 6 endings with the film's own formula, of 6 low-index faces that aren't polar, each in its smallest cell. In rev-vdW-DF2's tests of this slab with Cl, CO and an adatom, a finer k-mesh than the energies' moved an energy of adsorption by up to 0.03 eV (1.4%), a wider cell (where the site was the same) by 0.010 eV (0.5%), and more held layers by 0.12 eV (6.2%), where the percentages are of those energies' mean size. Its low work function can bring the program's warning of density in the vacuum, but 7.5 Å more vacuum moved the energies of NH₃, NH₂ and Br by under 0.001 eV (0.1% of their binding). Vibrations are taken on a rigid slab, so by the reduced mass the stretch of a bond to one of its N, other than H's, can be a quarter or more too low.", "method": "Plane-wave PAW DFT in our DFT code. rev-vdW-DF2 made the structures and vibrations, from starts that learned potentials proposed, and r²SCAN+rVV10, optB88-vdW and RPBE are single points on those structures. optB88-vdW is close kin to rev-vdW-DF2, so their agreement shows little, and RPBE has no dispersion, so it binds large fragments too weakly. A star marks what is adsorbed. Each fragment is alone in its cell on a clean face, where a film that grows is crowded and rough. Energies are electronic, with no zero-point energy unless they say so. The slab is Ti48N48, with its lowest 48 atoms held, in a cell of 1.07 nm² by 25 Å, with a dipole correction. Its k-mesh is 2×2 shifted for structures and 3×3 for energies, which are extrapolated from a Gaussian smearing of 0.2 eV. Each energy had a search for lower electronic states. rev-vdW-DF2's also tested for a magnet, and the other methods have spin only where it found one. Wavenumbers are with the slab held still, so by the reduced mass the stretch of a bond to one of its atoms is too low, by up to about half where that atom is much the lighter. Reactants and products are each at their lowest found, and apart, from runs that aren't among those timed here. For a metal complex that any cycle doses, a whole silane, H2, O2, O3 and N2O, that is only among the forms in which it lands from the gas. Free molecules and solids were relaxed in rev-vdW-DF2 too, in cells and meshes of their own, and each method has one cutoff for them and the slab. Atoms count as bonded within 1.22 times the sum of their covalent radii plus 0.1 Å, and hollows of different stacking aren't told apart.", "search": "The learned potential PET-MAD began 18 scans and 40 guesses with the bonds half made, and refined the lowest, which it also tried at 24 other places. Another learned potential climbed from 32 copies of the lowest tops. DFT tried 2 of the lowest paths, and a lower one may exist. Moves between sites and conformers are taken to be faster than the step. One calculator jumped between all these structures, which is the likely cause of any warning on its trajectory's energy.", "known_errors": ["Against 15 barriers of small molecules on Ru, Rh, Ir and NiAl, derived from measurements (three are those of functionals that match molecular beams, one of them RPBE), the mean absolute error was 0.41 eV (46% of the mean size) in rev-vdW-DF2, 0.50 (55%) in r²SCAN+rVV10, 0.35 (39%) in optB88-vdW and 0.16 (18%) in RPBE. On average rev-vdW-DF2 put the 7 from the gas 0.56 eV (77%) too low, the 5 splittings on the surface 0.29 eV (31%) too low and the 3 recombinations 0.28 eV (22%) too high. In rev-vdW-DF2, 29 differences between them of over 0.2 eV (0.87 on average) were 58% off, and 86% had the right sign. So rev-vdW-DF2 missed our pass mark (0.2 eV and 25%, with differences under 50% off and 85% right in sign). RPBE met it. Trends between faces are barely tested. No measured case had a halogen, a precursor or a large ligand, or was on Mo or a silicide.", "In all 26 whole reactions that were checked against tabulated enthalpies (of metal halides, carbonyls and RuO₄), all four methods put the way from the gaseous precursor to the film too far uphill, by a mean 1.6 to 1.9 eV a molecule (47% to 57% of the mean size). Their spread doesn't show this error, and how it's shared among the steps is unknown.", "A random 162 steps were searched again on PET-MAD alone, about three times as hard and from another seed. In rev-vdW-DF2 its top was over 0.1 eV lower (about 14% of a typical barrier) in 24, and that much higher in 11. Only 10 of the lower ones were converged saddles that lead to the products, and those were at most 0.5 eV lower.", "As a test of the program alone, VASP made r²SCAN+rVV10 single points on the same structures for 1099 steps of smaller fragments without spin. Its barriers differed from our DFT code's by a mean 0.004 eV (0.6% of their mean size), and by at most 0.03."], "outcome": "The top is a saddle that was converged on DFT's forces, with a negative curvature along its mode. DFT relaxations from its two sides gave the structures before and after it. Those could stop at 0.05 eV/Å, so either may be a shelf and no true minimum. It's the highest point of a path of several stages, not all of which DFT followed. The reactants are still whole on both sides of this saddle, so it only changes how they're bound. A further search went on from there towards the products, and its top lies 1.14 eV lower in rev-vdW-DF2.", "top_above_the_reactants_eV": {"rev-vdW-DF2": 0.03, "r²SCAN+rVV10": 0.03, "optB88-vdW": 0.04, "RPBE": 0.19, "range": "0.16 eV, of values near zero (0.01 eV without RPBE)"}, "top_above_the_free_molecule_eV": {"rev-vdW-DF2": -1.9, "r²SCAN+rVV10": -2.6, "optB88-vdW": -2.13, "RPBE": -0.51, "range": "2.09 eV, 117% of their mean size (0.70 eV without RPBE)", "signs": "agree"}, "reaction_energy_eV": {"rev-vdW-DF2": -1.39, "r²SCAN+rVV10": -1.43, "optB88-vdW": -1.34, "RPBE": -0.9, "range": "0.53 eV, 42% of their mean size (0.09 eV without RPBE)", "signs": "agree"}, "rates": {"about": "By transition-state theory, at kT/h over the highest in free energy of the top and the two sides, with no tunnelling, diffusion or count of equivalent paths. Where two fragments meet, a constant is per site, and is to be multiplied by both coverages. The adsorbate's atoms vibrate harmonically on a rigid slab, with imaginary modes and those under 50 cm⁻¹ raised to that, which understates the entropy of what is loosely bound.", "°C": [200, 300, 400], "forward": {"rev-vdW-DF2_zero_point_change_to_the_top_eV": 0.0, "rev-vdW-DF2_prefactor_over_the_top_at_300_°C_per_s": "9.0e+11", "log10_rate_constant_per_s": {"rev-vdW-DF2": [11.7, 11.8, 11.8], "r²SCAN+rVV10": [11.7, 11.8, 11.8], "optB88-vdW": [11.6, 11.7, 11.7], "RPBE": [10.0, 10.3, 10.6], "range": [1.7, 1.5, 1.2], "range_without_RPBE": [0.1, 0.1, 0.1]}}, "backward": {"rev-vdW-DF2_zero_point_change_to_the_top_eV": -0.01, "rev-vdW-DF2_prefactor_over_the_top_at_300_°C_per_s": "1.9e+12", "log10_rate_constant_per_s": {"rev-vdW-DF2": [-2.7, -0.1, 1.7], "r²SCAN+rVV10": [-3.2, -0.5, 1.4], "optB88-vdW": [-2.4, 0.2, 2.0], "RPBE": [0.7, 2.7, 4.1], "range": [3.9, 3.2, 2.7], "range_without_RPBE": [0.8, 0.7, 0.6]}}, "from_the_gas": {"about": "Of an ideal gas that is trapped at every collision, and then either leaves or takes this step, on 15 sites a nm².", "collisions_per_site_and_s_at_10_Pa": [3400.0, 3100.0, 2900.0], "log10_chance_per_collision": {"rev-vdW-DF2": [0.0, 0.0, 0.0], "r²SCAN+rVV10": [0.0, 0.0, 0.0], "optB88-vdW": [0.0, 0.0, 0.0], "RPBE": [-0.5, -1.1, -1.6], "range": [0.5, 1.1, 1.6], "range_without_RPBE": [0.0, 0.0, 0.0]}}}, "in_rev-vdW-DF2": {"apart": {"TiI4*": "I to 1 Ti (×3)", "TiI3*": "Ti to 1 N and 4 Ti; I to 1 Ti (×3)", "I*": "I to 1 Ti"}, "along_the_path": {"before": {"eV_against_the_top_on_the_structures_mesh": -0.05, "parting_Ti1–I4_Å": 2.69, "bonded": "I to 1 Ti (×3)"}, "top": {"eV_against_the_top_on_the_structures_mesh": 0.0, "parting_Ti1–I4_Å": 2.71, "bonded": "I to 1 Ti (×3)"}, "after": {"eV_against_the_top_on_the_structures_mesh": -1.87, "parting_Ti1–I4_Å": 2.78, "bonded": "Ti to 1 N and 4 Ti; I to 1 Ti (×4)"}}, "at_the_top": {"bonds_to_the_slab_Å": {"I2–Ti(s)": [2.96], "I4–Ti(s)": [2.96], "I5–Ti(s)": [2.98]}, "own_bonds_Å": {"Ti1–I2": 2.71, "Ti1–I3": 2.59, "Ti1–I4": 2.71, "Ti1–I5": 2.67}, "bader_charge_e": -0.73, "bader_charges_e": {"Ti1": 1.4, "I2": -0.56, "I3": -0.46, "I4": -0.56, "I5": -0.54}, "work_function_eV": {"clean": 3.17, "with_it": 4.74}, "d_band_centre_of_the_bonded_atoms_when_clean_eV": 0.79, "moment_of_the_cell_μB": 1.19, "largest_move_of_a_slab_atom_Å": 0.11, "wavenumbers_cm-1": "25i 18 24 27 32 43 56 56 81 88 91 118 223 254 258", "structure_Å": "Ti1 0.00 0.00 3.25; I2 -0.13 -2.67 2.84; I3 -0.30 -0.06 5.82; I4 -1.16 2.41 2.84; I5 2.59 0.52 2.85; Ti(s) 0.20 -2.13 -0.06; Ti(s) -0.63 2.05 -0.05; Ti(s) 1.88 0.38 -0.04"}}, "notes": ["TiI4* is taken as it lands from the gas, with no full bond from its Ti to the slab. A form with one may be much lower, and may be the one in which it lands on another face."], "run_times": ["a search for a fragment's poses with the learned potential PET-MAD (101 atoms): 325 s on 16 vCPUs (AMD EPYC).", "a search for a step's saddles with the learned potential PET-MAD, 2 runs (101 atoms): 338 to 1,275 s each on 16 vCPUs (AMD EPYC, Intel Xeon).", "rev-vdW-DF2 search for a saddle and its ends in our DFT code, with the learned potential PET-MAD choosing the steps, 2 runs (101 atoms): 762 to 3,494 s each on 16 vCPUs (Intel Xeon).", "rev-vdW-DF2 relaxation of a slab in our DFT code (96 atoms): 72 s on 16 vCPUs (Intel Xeon).", "rev-vdW-DF2 single point on a slab in our DFT code, with a search for lower electronic states, 2 runs (96 atoms): 53 to 339 s each on 16 vCPUs (AMD EPYC, Intel Xeon).", "r²SCAN+rVV10 single point on a slab in our DFT code, with a search for lower electronic states (96 atoms): 141 s on 16 vCPUs (AMD EPYC).", "optB88-vdW single point on a slab in our DFT code, with a search for lower electronic states (96 atoms): 53 s on 16 vCPUs (AMD EPYC).", "RPBE single point on a slab in our DFT code, with a search for lower electronic states (96 atoms): 125 s on 16 vCPUs (Intel Xeon).", "searches for saddles and their ends with a learned potential, and not DFT (101 atoms): 14 s on one shared H100.", "rev-vdW-DF2 single point on a slab in our DFT code, with a search for lower electronic states (101 atoms): 347 s on 32 vCPUs (Intel Xeon).", "r²SCAN+rVV10 single point on a slab in our DFT code, with a search for lower electronic states (101 atoms): 1,115 s on 32 vCPUs (Intel Xeon).", "optB88-vdW single point on a slab in our DFT code, with a search for lower electronic states (101 atoms): 309 s on 32 vCPUs (Intel Xeon).", "RPBE single point on a slab in our DFT code, with a search for lower electronic states (101 atoms): 306 s on 32 vCPUs (Intel Xeon).", "rev-vdW-DF2 force constants of an adsorbate by finite differences in our DFT code (101 atoms): 718 s on 16 vCPUs (AMD EPYC)."]}